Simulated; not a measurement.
{"formula": "Th2Pd2In", "space_group": "P4/mbm", "property": "Bader charges", "method": {"name": "r²SCAN, with Bader's analysis of the density", "program": "our DFT code", "known_error": "In our tests on over 100 crystals, our DFT code's and VASP's mean charges of an element differed by 0.01 e in the median, and by about 0.3 e at most, in perchlorates, where our DFT code's match a calculation with all the electrons."}, "notes": ["A Bader charge is not an oxidation state: in a salt it's usually smaller, and in an alloy it also counts how the atoms share the space.", "Our own script averages the atoms' charges, and gives any maximum of the density on a bond between two like atoms of a non-metal or metalloid to those atoms.", "Electrons between the atoms, as in an electride, count as an atom's unless the density has a maximum there.", "The values leave out spin–orbit coupling."], "values": {"mean_charges_e": {"Th": 1.66, "Pd": -1.39, "In": -0.53}, "mean_basin_volumes_Å3": {"Th": 23.2, "Pd": 23.4, "In": 26.9}}, "structure": {"cell": {"a": 7.891, "c": 3.861}, "sites": [["Th", "4g", 0.1759, 0.6759, 0], ["Pd", "4h", 0.3719, 0.8719, 0.5], ["In", "2b", 0, 0, 0.5]], "relaxed_in": "r²SCAN", "starting_structure": "a calculated one from the Open Quantum Materials Database"}, "ground_state": {"method": "r²SCAN", "program": "our DFT code", "energy_above_hull_meV_per_atom": 0, "magnetic_order": "none"}, "run_times": {"this_property": ["Our DFT code, r²SCAN single point with Bader charges (10 atoms, 400 k-points): 29 s on 4 vCPUs (AMD EPYC)."]}}